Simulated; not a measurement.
{"formula": "Ca2Al2O5", "space_group": "Ima2", "property": "thermal expansion", "method": {"name": "the quasi-harmonic approximation to first order (Grüneisen's relation), by finite displacements in r²SCAN", "program": "The DFT code for the forces and stresses, with our own scripts for the phonons and their sums", "known_error": "In our test of r²SCAN on 31 insulators without moments, mostly simple and all bonded in three dimensions, the mean coefficient near 300 K was typically 9% from the measured one, and nine in ten were within 20%, while the seven whose axes were compared, all uniaxial, were typically 1 × 10⁻⁶/K off along an axis and 4 at worst, which a crystal that expands more may exceed."}, "notes": ["The phonons are frozen waves at 4 special wavevectors, in supercells of up to 36 atoms, with the crystal pulled and pushed by up to 0.8%.", "The modes and the stiffness are kept as at 0 K, so above 300 K a real crystal's coefficient usually rises further than these do.", "The full quasi-harmonic approximation, which lets the crystal soften as it swells, tends to overshoot in insulators. Here the full approximation takes each frequency as a straight line in the strain. In our test on seven cubic crystals, a fifth to a third of its rise over the first-order value came from that simplification.", "The listed modes are at the volume of 0 K, and their Grüneisen parameters are for pressure from all sides. A single mode's is less sure than a group's, above all at a low frequency.", "Left out are defects, melting and other changes of phase, and any anharmonicity beyond the modes' shift with strain.", "A mean coefficient is over the directions, and at one temperature unless a range is named. The bulk moduli are Reuss's bound. Those at 0 and 300 K are the static lattice's at those temperatures' volumes, so they have only the softening that comes from swelling. The modes are grouped by frequency, and their Grüneisen parameters are weighted by heat capacity. Those, the thermal pressures and any compliances are at the volume of 0 K with zero-point motion, and the mean coefficient is the thermal pressure over three times the modulus there.", "Wavevectors q are in the reciprocal axes of the conventional cell. After ≡ comes the shortest equivalent one.", "The remaining notes are on the crystal's structure and ground state.", "The measured crystal that matches it was made under high pressure, and may be only metastable at normal pressure.", "The gap in r²SCAN is typically 20 to 30% too narrow, by our tests."], "caution": "Some of these results are doubtful; see the notes after them.", "values": {"mean_linear_expansion_at_300_K_1e-6_per_K": 9.8, "expansion_by_axis_at_300_K_1e-6_per_K": {"a": 22, "b": 0.7, "c": 6.3}, "thermal_pressure_by_axis_at_300_K_MPa_per_K": {"a": 5.8, "b": 3.5, "c": 4.0}, "compliances_at_0_K_per_TPa": {"S11": 6.99, "S22": 5.23, "S33": 4.29, "S12": -3.07, "S13": -1.94, "S23": 0.09}, "mean_linear_expansion_by_temperature_1e-6_per_K": {"100 K": 4.1, "200 K": 7.9, "300 K": 9.8, "400 K": 10.7, "500 K": 11.3, "700 K": 11.9, "1000 K": null, "1300 K": null}, "mean_linear_expansion_from_300_to_1000_K_1e-6_per_K": null, "fully_quasi_harmonic_expansion_at_300_K_1e-6_per_K": 10.6, "mean_gruneisen_parameter_at_300_K": 1.65, "mean_frequency_by_third_of_the_modes_cm-1": {"lowest": 190, "middle": 366, "highest": 640}, "gruneisen_parameter_by_third_of_the_modes": {"lowest": 2.1, "middle": 1.4, "highest": 1.1}, "part_of_mean_expansion_by_third_of_the_modes_1e-6_per_K": {"lowest": 5.3, "middle": 2.9, "highest": 1.5}, "thermal_pressure_at_300_K_MPa_per_K": 4.4, "zero_point_swelling_percent_of_volume": 0.93, "volume_at_300_K_Å3_per_atom": 11.44, "density_at_300_K_g_per_cm3": 3.45, "static_bulk_modulus_GPa": 155, "bulk_modulus_at_0_K_GPa": 150, "bulk_modulus_at_300_K_GPa": 147, "heat_capacity_at_constant_pressure_at_300_K_J_per_K_mol_atoms": 18.5, "specific_heat_at_300_K_J_per_g_K": 0.778, "calculated_wavevectors": [{"at": "q = (0, 0, 1) ≡ (1, 0, 0)", "percent_of_zone": 25.0, "modes_as_cm-1_and_gruneisen_parameter": [[91, 1.5], [102, 0.6], [145, 0.8], [146, 4.4], [147, 1.1], [157, 2.9], [177, 3.25], [178, 2.33], [186, 1.69], [193, 1.54], [196, 1.87], [210, 2.37], [217, 4.35], [220, 3.17], [248, 1.33], [248, 1.89], [249, 2.59], [258, 1.26], [261, 1.62], [286, 1.52], [296, 1.51], [302, 1.63], [310, 1.7], [312, 0.85], [319, 1.43], [346, 0.62], [353, 1.1], [357, 1.08], [378, 0.86], [389, 1.22], [419, 0.92], [425, 1.37], [440, 1.61], [441, 1.06], [441, 2.63], [443, 1.18], [453, 0.47], [456, 1.25], [502, 0.77], [544, 1.17], [549, 1.05], [550, 1.1], [558, 1.04], [599, 0.76], [616, 0.74], [628, 2.17], [651, 1.46], [667, 1.97], [744, 0.82], [764, 1.05], [765, 1.25], [777, 0.67], [788, 1.24], [890, 1.04]]}, {"at": "q = (1/2, 1/2, 0)", "percent_of_zone": 25.0, "modes_as_cm-1_and_gruneisen_parameter": [[99, 0.8], [119, 1.1], [128, 2.0], [137, 2.8], [142, 1.4], [154, 3.3], [165, 3.6], [168, 2.6], [193, 2.75], [199, 0.8], [201, 1.18], [204, 2.44], [212, 1.62], [231, 1.47], [243, 1.89], [246, 0.88], [261, 2.08], [264, 2.06], [275, 2.24], [287, 1.89], [289, 1.85], [300, 1.83], [313, 1.69], [315, 1.73], [332, 1.47], [347, 1.96], [368, 1.01], [381, 1.06], [390, 1.11], [393, 1.24], [411, 0.84], [412, 1.27], [427, 0.91], [440, 0.99], [452, 1.39], [462, 0.4], [487, 0.83], [494, 0.77], [497, 0.86], [508, 0.91], [521, 0.98], [552, 2.52], [553, 2.48], [575, 1.01], [591, 0.81], [615, 0.89], [676, 1.59], [708, 1.6], [744, 0.82], [747, 1.17], [764, 1.06], [800, 0.88], [823, 1.02], [833, 1.16]]}, {"at": "q = (1/2, 0, 1/2)", "percent_of_zone": 25.0, "modes_as_cm-1_and_gruneisen_parameter": [[96, 5.4], [96, 5.4], [140, 2.3], [140, 2.3], [163, 1.8], [163, 1.8], [183, 1.84], [183, 1.84], [199, 1.42], [199, 1.42], [219, 1.5], [219, 1.5], [236, 1.79], [236, 1.79], [243, 1.42], [243, 1.42], [274, 2.47], [274, 2.47], [286, 1.77], [286, 1.77], [304, 2.02], [304, 2.02], [315, 1.56], [315, 1.56], [346, 1.28], [346, 1.28], [368, 1.11], [368, 1.11], [387, 1.16], [387, 1.16], [412, 0.9], [412, 0.9], [425, 1.22], [425, 1.22], [457, 0.92], [457, 0.92], [477, 1.14], [477, 1.14], [507, 1.03], [507, 1.03], [558, 0.87], [558, 0.87], [577, 2.1], [577, 2.1], [591, 0.9], [591, 0.9], [672, 1.55], [672, 1.55], [740, 1.24], [740, 1.24], [798, 0.72], [798, 0.72], [825, 1.16], [825, 1.16]]}, {"at": "q = (0, 1/2, 1/2)", "percent_of_zone": 25.0, "modes_as_cm-1_and_gruneisen_parameter": [[92, 9.7], [98, 5.9], [152, 0.9], [157, 1.2], [166, 1.3], [175, 1.93], [180, 1.57], [182, 1.28], [188, 1.84], [190, 2.04], [204, 1.16], [217, 1.47], [227, 1.79], [235, 2.07], [235, 0.58], [254, 1.48], [254, 1.49], [269, 1.85], [287, 1.82], [293, 1.39], [310, 1.92], [322, 1.64], [338, 0.37], [354, 0.75], [359, 1.66], [365, 1.08], [376, 1.46], [378, 1.23], [382, 1.48], [392, 0.92], [396, 1.72], [397, 1.87], [408, 1.37], [423, 1.5], [426, 1.47], [430, 1.03], [448, 1.15], [469, 0.73], [492, 0.94], [520, 0.89], [586, 0.82], [594, 0.99], [613, 0.97], [616, 1.34], [632, 1.63], [633, 2.12], [639, 1.83], [642, 1.35], [729, 1.03], [748, 1.11], [790, 0.71], [792, 0.72], [797, 1.19], [815, 1.18]]}]}, "measured": ["Measured: density 3480 kg/m³ (orthorhombic, prepared at 2500 MPa, X-ray density).", "Measured: density 3.481 g/cm³ (X-ray density)."], "structure": {"cell": {"a": 14.374, "b": 5.404, "c": 5.228}, "sites": [["Ca", "8c", 0.1074, 0.0245, 0], ["Al", "4a", 0, 0, 0.4936], ["Al", "4b", 0.25, 0.5744, 0.0427], ["O", "4b", 0.25, 0.6365, 0.3791], ["O", "8c", 0.0104, 0.7477, 0.2447], ["O", "8c", 0.1412, 0.0562, 0.4792]], "relaxed_in": "r²SCAN", "starting_structure": "a measured one from the Crystallography Open Database"}, "ground_state": {"method": "r²SCAN", "program": "dft", "energy_above_hull_meV_per_atom": 0, "magnetic_order": "none"}, "notes_on_the_results": {"notes": ["As a check, a set that samples the zone more coarsely (one special wavevector, in a supercell of 36 atoms) gives a mean coefficient of 10.0 × 10⁻⁶/K and a mean Grüneisen parameter of 1.69. Along an axis the two sets' coefficients differ by up to 1.2 × 10⁻⁶/K. Both sets were chosen by the learned potentials PET-OMAD and PET-MAD, which give 8.4 and 10.4 × 10⁻⁶/K for the mean coefficient, on structures that the potentials relaxed and DFT didn't.", "By 1000 K its length along an axis has changed by over 1.7%, beyond which this first-order theory isn't trusted. At face value, and if the crystal stays solid, its mean coefficients in 10⁻⁶/K are 12.2 at 1000 K, 12.3 at 1300 K and an average of 11.5 from 300 to 1000 K, none of which is counted as a result.", "In the coarser set of wavevectors, the Grüneisen parameters of the groups of modes differ by up to 0.11, and their mean frequencies by up to 2%.", "No mode at these wavevectors has a negative Grüneisen parameter.", "In DFT the crystal has no imaginary mode at the wavevectors that were calculated for these numbers, near the volume that zero-point motion gives it. It is stable throughout the zone in the learned potentials PET-OMAD, PET-MAD and PET-OMat, on structures that the potentials relaxed and DFT didn't.", "A separate calculation of its harmonic spectrum, by frozen waves, found no imaginary mode at its own wavevectors."]}, "run_times": {"this_property": ["The learned potential PET-OMAD, relaxation, and quasi-harmonic phonons in supercells (18-atom unit cell): 4.3 min on 4 vCPUs (AMD EPYC).", "The learned potential PET-MAD, relaxation, and quasi-harmonic phonons in supercells (18-atom unit cell): 6.7 min on 4 vCPUs (AMD EPYC).", "The learned potential PET-OMat, relaxation, and quasi-harmonic phonons in supercells (18-atom unit cell): 4.3 min on 4 vCPUs (AMD EPYC).", "r²SCAN single point, 42 runs (18 atoms, 120 k-points): 9 to 20 s each on 4 vCPUs (AMD EPYC), summing to 10 min.", "r²SCAN single point, 600 runs (36 atoms): from 9 s (3×3×3 k-mesh) to 25 s (30 k-points) on 16 vCPUs (AMD EPYC), summing to 2.4 h.", "Together these used 39 vCPU-hours."]}}